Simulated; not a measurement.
{"formula": "SrCoB", "space_group": "P4/nmm", "property": "Bader charges", "method": {"name": "r²SCAN+rVV10, with Bader's analysis of the density", "program": "our DFT code", "known_error": "In our tests on over 100 crystals, our DFT code's and VASP's mean charges of an element differed by 0.01 e in the median, and by about 0.3 e at most, in perchlorates, where our DFT code's match a calculation with all the electrons."}, "notes": ["A Bader charge is not an oxidation state: in a salt it's usually smaller, and in an alloy it also counts how the atoms share the space.", "Our own script averages the atoms' charges, and gives any maximum of the density on a bond between two like atoms of a non-metal or metalloid to those atoms.", "Electrons between the atoms, as in an electride, count as an atom's unless the density has a maximum there.", "The remaining notes are on the crystal's structure and ground state.", "r²SCAN puts the magnetic metals Cr, Fe and Co too low in energy beside many of their compounds, so one that has been made can seem unstable, most of all where that element is among its competing phases."], "values": {"mean_charges_e": {"Sr": 1.11, "Co": -0.15, "B": -0.87}, "mean_basin_volumes_Å3": {"Sr": 25.5, "Co": 12.1, "B": 17.8}, "electrons_outside_the_atoms_per_formula_unit": 0.09}, "structure": {"origin_choice": 2, "cell": {"a": 3.618, "c": 8.784}, "sites": [["Sr", "2c", 0.25, 0.25, 0.2866], ["Co", "2a", 0.75, 0.25, 0], ["B", "2c", 0.25, 0.25, 0.9104]], "relaxed_in": "r²SCAN+rVV10", "starting_structure": "a calculated one, made by putting other elements into a structure from the Materials Project or the Crystallography Open Database and relaxing it with the learned potential PET-OMat"}, "ground_state": {"method": "r²SCAN+rVV10", "program": "our DFT code", "energy_above_hull_meV_per_atom": 14, "magnetic_order": "none"}, "notes_on_the_results": {"notes": ["The density has maxima away from the nuclei, whose 0.09 electrons per formula unit belong to no atom.", "The basins leave out 4% of the cell, where the density is under 0.001 electrons per bohr³ or belongs to no atom."]}, "run_times": {"this_property": ["Our DFT code, r²SCAN+rVV10 single point with Bader charges (6 atoms, 768 k-points): 19 s on 4 vCPUs (AMD EPYC)."]}}